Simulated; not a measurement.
{"formula": "NaCu2O2", "space_group": "Pnma", "property": "relaxed structure and formation energy", "method": {"name": "r²SCAN", "program": "dft", "known_error": "On oxides and halides in our tests, it missed measured formation enthalpies by 0.07 eV per atom and volumes by 1% on average. Its competing phases and elements may have used any of our builds. Put on one zero, their energies agreed within 0.13 meV per atom in nine of ten, but about one magnetic run in fifty ended in another state."}, "notes": ["A learned potential took the relaxation's first steps, and DFT finished it. No distortion of lower symmetry was looked for, except any that an order of spins or orbitals brings, so the crystal may be unstable against one.", "The hull is built from a list of measured and predicted phases of these elements, in the same method. Most of those were relaxed by a learned potential and then loosely by DFT, which in a few left the potential's cell as it was.", "In our tests the cohesive energies of 22 transition metals missed by 0.4 eV per atom on average, and a compound carries its elements' errors in proportion.", "A label such as Cu1 counts that element's sites, in the structure's order.", "The formation energy is relative to bcc Na, fcc Cu and O₂ molecules.", "r²SCAN binds monovalent Cu in oxides too weakly against divalent Cu and the metal, by about 0.1 eV for each Cu atom in our test against measurement. So it makes Cu₂O unstable against CuO and Cu, though the real one is stable.", "Its gap is called direct or indirect in the zone of the magnetic cell, which is 4 times as large as the crystal's primitive cell and folds its bands.", "r²SCAN can choose the wrong magnetic order, or give one to a crystal that really has none."], "caution": "Some of these results are doubtful; see the notes after them.", "structure": {"cell": {"a": 6.137, "b": 2.929, "c": 13.158}, "sites": [["Na", "4c", 0.154, 0.25, 0.0767], ["Cu", "4c", 0.1057, 0.25, 0.7575], ["Cu", "4c", 0.1405, 0.25, 0.3877], ["O", "4c", 0.0714, 0.25, 0.6193], ["O", "4c", 0.1424, 0.25, 0.8971]], "relaxed_in": "r²SCAN", "before_relaxation": {"source": "a calculated one from the Materials Project", "space_group": "Pnma", "cell": {"a": 6.128, "b": 2.93, "c": 13.106}, "sites": [["Na", "4c", 0.1499, 0.25, 0.0774], ["Cu", "4c", 0.1104, 0.25, 0.7582], ["Cu", "4c", 0.1374, 0.25, 0.3894], ["O", "4c", 0.0759, 0.25, 0.6191], ["O", "4c", 0.1449, 0.25, 0.8986]]}}, "values": {"formation_energy_eV_per_atom": -1.0, "energy_above_hull_meV_per_atom": 0, "cohesive_energy_eV_per_atom": 3.91, "band_gap_eV": 0.99, "gap_is_direct": true, "least_direct_gap_eV": 0.99, "density_g_per_cm3": 5.11, "volume_Å3_per_atom": 11.83, "magnetic_order": "antiferromagnetic", "kind_of_order_is_decided_in_this_method": true, "net_moment_μB_per_formula_unit": 0.0, "dimensions_of_bonding": 3, "is_polar": false, "nearest_neighbours_Å": {"Cu–O": 1.83, "Na–O": 2.3}, "neighbours": {"Na": "5 O (2 at 2.30 and 3 at 2.36 Å) [NaO₅ square pyramid]", "Cu1": "2 O at 1.83 and 1.85 Å (180° apart) and 6 Cu (2 at 2.74, 2 at 2.84 and 2 at 2.93 Å)", "Cu2": "4 O (2 at 1.96 and 2 at 1.98 Å) and 4 Cu (2 at 2.74 and 2 at 2.84 Å) [CuO₄ square, angles 84 to 97°]", "O1": "3 Cu (1 at 1.83 and 2 at 1.96 Å) and 2 Na at 2.30 Å", "O2": "3 Cu (1 at 1.85 and 2 at 1.98 Å) and 3 Na at 2.36 Å"}, "shortest_distances_of_other_pairs_Å": {"Na–Na": 2.93, "Na–Cu": 3.02}, "lowest_mixture_of_other_formulas": [{"formula": "NaCuO", "space_group": "I4/mmm", "share_of_atoms": 0.6, "formation_energy_eV_per_atom": -1.102, "structure_is_from": "the Materials Project"}, {"formula": "CuO", "space_group": "C2/c", "share_of_atoms": 0.4, "formation_energy_eV_per_atom": -0.771, "structure_is_from": "the Materials Project"}], "energy_above_that_mixture_meV_per_atom": -31}, "measured": ["The measured optical gap is 2.25 eV, for light polarised along the Cu²⁺ chains, between 7 and 300 K, by spectroscopic ellipsometry, on a single crystal, taken here to be of the form with space group Pnma (Matiks et al., arXiv:1109.4120, 2011).", "The measured magnetic order is antiferromagnetic, in a spiral, at 3 K, by resonant magnetic x-ray scattering, on a single crystal (Leininger et al., arXiv:0912.0168, 2009).", "The measured ordered moment of its Cu atoms is 0.56 μB, on the magnetic Cu²⁺ site, by neutron diffraction (quoted by Choi et al., arXiv:cond-mat/0511116, 2005).", "The measured Néel temperature is 11.5 K, by magnetic susceptibility, on a single crystal (Leininger et al., arXiv:0912.0168, 2009).", "A real order can be non-collinear, or repeat over a longer distance than any of the few arrangements that are calculated.", "An ordered moment that is measured by neutrons includes the orbital part, and in an antiferromagnet is lowered by zero-point fluctuations of the spins, while a calculated one is the spin within a sphere."], "notes_on_the_results": {"notes": ["Through its 5 O, Na shares edges with 4 Na and 2 Cu, and corners with 11 Cu. Through its 2 O, Cu1 shares corners with 5 Na and 4 Cu (Cu–O–Cu 91 to 97°). Through its 4 O, Cu2 shares edges with 2 Na and 2 Cu, and corners with 6 Na and 4 Cu (Cu–O–Cu 91 to 97°).", "Another structure of this formula, one from the Materials Project in space group P4_2/nmc, lies 8 meV per atom above the crystal.", "The relaxed crystal is itself among the listed phases, one from the Materials Project, and the Materials Project or the COD lists a sample in its space group.", "A non-collinear magnetic order, of which none was calculated, is likely to be lower.", "Without a U, the gap in r²SCAN of a compound with moments on an open d shell can be several times too narrow."]}, "run_times": {"relaxation_and_ground_state": ["r²SCAN single point, 7 runs (spin-polarised): from 5 s (20 atoms, 36 k-points) to 1.7 min (80 atoms, 64 k-points) on 16 vCPUs (AMD EPYC), summing to 4.9 min.", "r²SCAN single point, 15 runs: from 8 s (20 atoms, 80 k-points, light settings) to 2.0 min (20 atoms, 240 k-points, spin-polarised) on 4 vCPUs, summing to 11 min.", "r²SCAN relaxation, 2 runs (spin-polarised): 14 s (20 atoms, 80 k-points, 7 steps) and 2.4 min (80 atoms, 32 k-points, 4 steps) on 16 vCPUs (AMD EPYC).", "r²SCAN single point with band energies, 2 runs (80 atoms, 64 k-points, spin-polarised): 1.8 min (bands at 5 k-points) and 3.5 min (bands at 75 k-points) on 16 vCPUs (AMD EPYC).", "Together these used 4.1 vCPU-hours."]}}